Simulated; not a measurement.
{"formula": "ZrPtSi2", "space_group": "Cmcm", "property": "Bader charges", "method": {"name": "r²SCAN, with Bader's analysis of the density", "program": "our DFT code", "known_error": "In our tests on over 100 crystals, our DFT code's and VASP's mean charges of an element differed by 0.01 e in the median, and by about 0.3 e at most, in perchlorates, where our DFT code's match a calculation with all the electrons."}, "notes": ["Sites are numbered by element in the order of the structure's list, and are given only where an element's atoms differ by 0.05 e or more.", "A Bader charge is not an oxidation state: in a salt it's usually smaller, and in an alloy it also counts how the atoms share the space.", "Our own script averages the atoms' charges, and gives any maximum of the density on a bond between two like atoms of a non-metal or metalloid to those atoms.", "Electrons between the atoms, as in an electride, count as an atom's unless the density has a maximum there.", "The values leave out spin–orbit coupling."], "structure": {"cell": {"a": 3.758, "b": 17.844, "c": 3.918}, "sites": [["Zr", "4c", 0, 0.0812, 0.25], ["Pt", "4c", 0, 0.3322, 0.25], ["Si", "4c", 0, 0.464, 0.25], ["Si", "4c", 0, 0.7473, 0.25]], "relaxed_in": "r²SCAN", "starting_structure": "a calculated one from the Alexandria database"}, "values": {"mean_charges_e": {"Zr": 1.58, "Pt": -2.39, "Si": 0.4}, "charges_of_unlike_sites_e": {"Si1": -0.57, "Si2": 1.37}, "mean_basin_volumes_Å3": {"Zr": 14.5, "Pt": 25.2, "Si": 13.0}}, "ground_state": {"method": "r²SCAN", "program": "our DFT code", "energy_above_hull_meV_per_atom": 42, "magnetic_order": "none"}, "run_times": {"this_property": ["Our DFT code, r²SCAN single point with Bader charges (8 atoms, 720 k-points): 29 s on 4 vCPUs (AMD EPYC)."]}}